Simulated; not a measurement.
{"material": "amorphous SiO₂/largely crystalline HfO₂ with an oxide layer of 50% B and 50% Bi", "family": "dipole layers between amorphous silica and largely crystalline hafnia", "design": {"dopant": "Bi", "codopant": "B", "share": 50}, "added_cations_1e14_per_cm2": {"B": 3.63, "Bi": 3.63}, "method": "Learned potentials made this structure. NEP89 quenched the two films, and PET-MAD relaxed them, and then, with every mass set to 25 u, melted the middle of the stack at 5000 K, held it at 3200 K for 4.5 ps, cooled it to 1400 K in 9 ps and then to 100 K, and relaxed it. r²SCAN at 500 eV (PAW, Γ point, dipole correction) then relaxed it for up to 12 steps, towards 0.12 eV/Å. Atoms tagged 0 stayed where the potentials put them, and those tagged 2 moved as one body. The undoped stacks' and crystalline oxides' values were calculated beforehand in the DFT code, with the same PAW files. A threshold shift is the vacuum step of a blank, which is the same stack with a layer of HfO₂, less this stack's.", "check_against_measurements": "This method missed its check: for six elements, differences between mean shifts were 0.32 V off, where 0.25 was allowed and predicting no change gives 0.44. That supports a large change's direction, and not its size. The other quantities are unchecked. No measured shift was compared for B. No measured shift was compared for Bi.", "limits": "There is no silicon channel, gate metal or fixed charge, and the layer was put at the interface by hand. The potentials have no explicit long-range electrostatics. PET-MAD's energies favour large dipoles more than r²SCAN's do, so it probably exaggerates differences between layers. The slab's free faces can set its gap. The melt's height is fixed by an assumed volume for each oxide, which the added thickness mostly repeats.", "note": "This is one small glass. Its step scatters from glass to glass by 0.6 to 1.2 V, depending on the layer, so only the mean of many is a prediction. A state's shares are as the DFT code divides it among the atoms, and another division would give other shares.", "zero_of_the_shifts": "The blank only adds HfO₂ to HfO₂, which should shift nothing, yet its vacuum step lies 0.26 ± 0.05 V from that of the stack with no layer, for an unknown cause. So the zero of these shifts is unsure by about that much, and those from the blank were mostly more negative than the measured ones.", "threshold_shift_of_all_cells_V": {"mean": -0.601, "standard_error": 0.066, "cells": 128, "mean_from_the_stack_with_no_layer": -0.336}, "r2SCAN": {"vacuum_step_hafnia_less_silica_eV": -0.575, "slab_gap_eV": 3.608, "highest_filled_state_shares": {"Si": 0.0, "O": 0.92, "Hf": 0.04, "Bi": 0.03, "B": 0.0}, "lowest_empty_state_shares": {"Si": 0.02, "O": 0.43, "Hf": 0.03, "Bi": 0.51, "B": 0.01}, "threshold_shift_V": -1.342, "largest_force_left_eV_per_angstrom": 0.076, "dopants": {"B": {"effective_coordination_number": 2.94, "oxygen_bond_angstrom": 1.374, "share_of_its_oxygens_on_Si": 0.1, "share_of_its_oxygens_on_Hf": 0.6}, "Bi": {"effective_coordination_number": 3.29, "oxygen_bond_angstrom": 2.139, "share_of_its_oxygens_on_Si": 0.21, "share_of_its_oxygens_on_Hf": 0.64}}, "Si_O_Si_bridges": 46, "oxygens_on_one_Si": 4, "O_O_bonds": 0}, "structure_from_the_learned_potentials": {"cell_angstrom": [10.5, 10.5, 29.0], "elements": "Si Si O O Si O Si O O O O O Si O O O Si O O O O Si O O Si O O O O O Si O O O O O O Si O O Si O O O Si O O O O O O Si O Si O O O Si O Si Si O Si Si Si Si Si O Si O Si O O O O Hf O Hf O O Hf O O Hf Hf Hf O Hf Hf O Hf O O O O O O O O Hf Hf O O O Hf Hf O Hf O O O O O Hf O O Hf Hf O O O Hf O O O O O Hf O O O Hf Hf O O O O Hf Hf Hf O O O O O O Bi O Bi O O O B B O O Bi Bi O O B O O B", "tags": "11101100101010010100111100111001100011101110011100100000011110100000011022212222111112112111122221212221221222112112221111211121112221221121212111111111111111111111", "positions_angstrom": [[1.113, 7.08, 12.73], [0.639, 4.524, 11.416], [9.202, 7.277, 10.128], [8.092, 8.083, 7.699], [0.205, 2.864, 9.003], [0.468, 8.543, 12.431], [3.524, 4.917, 7.725], [3.116, 3.634, 6.78], [3.857, 8.524, 10.358], [4.098, 6.416, 5.233], [4.087, 3.023, 11.405], [0.769, 2.7, 5.804], [1.34, 9.814, 11.89], [2.774, 8.664, 6.203], [2.64, 6.227, 7.366], [7.632, 1.363, 9.652], [5.498, 5.743, 5.865], [0.345, 4.27, 9.83], [1.29, 6.825, 5.277], [4.812, 10.078, 5.797], [3.694, 0.605, 10.596], [3.64, 4.509, 10.9], [2.555, 2.375, 15.194], [1.579, 9.76, 10.251], [6.309, 0.128, 5.991], [5.06, 5.32, 7.372], [5.187, 8.424, 12.598], [4.815, 5.431, 11.493], [3.423, 4.607, 9.306], [6.863, 2.955, 7.434], [2.055, 2.389, 6.76], [5.218, 2.145, 9.207], [2.687, 7.114, 12.252], [10.346, 6.828, 7.618], [1.585, 2.335, 8.318], [8.13, 5.674, 8.712], [0.646, 0.692, 12.342], [7.418, 0.782, 11.155], [6.012, 1.436, 11.676], [6.619, 6.899, 5.809], [10.137, 1.784, 11.71], [10.294, 1.758, 10.1], [7.684, 8.217, 13.342], [3.594, 10.123, 8.232], [2.75, 7.057, 5.972], [7.966, 4.894, 11.351], [6.809, 7.145, 10.971], [7.206, 9.698, 11.243], [6.418, 1.572, 5.232], [9.166, 7.465, 5.377], [8.616, 1.353, 12.082], [3.431, 10.082, 6.626], [10.021, 4.987, 5.867], [7.791, 7.989, 6.092], [2.642, 0.963, 6.262], [6.151, 4.342, 5.258], [6.517, 0.387, 7.576], [3.704, 8.363, 11.985], [0.191, 5.967, 11.987], [3.145, 9.851, 9.751], [4.749, 1.769, 10.7], [9.66, 3.036, 7.787], [7.959, 6.156, 10.363], [9.029, 7.041, 8.539], [10.364, 6.546, 6.007], [6.956, 3.012, 5.801], [6.589, 1.735, 8.462], [8.534, 3.008, 5.405], [9.867, 3.431, 6.212], [10.488, 3.276, 12.246], [6.738, 8.355, 12.054], [7.341, 9.453, 5.539], [6.009, 7.399, 23.762], [8.401, 9.148, 21.755], [3.201, 0.398, 23.709], [4.995, 5.781, 15.745], [5.68, 2.149, 21.951], [9.818, 0.395, 22.24], [6.008, 0.399, 23.762], [3.152, 9.15, 21.752], [0.428, 7.372, 18.536], [9.476, 8.888, 18.017], [1.635, 0.321, 19.73], [2.48, 2.172, 19.759], [0.219, 4.134, 18.064], [7.153, 9.148, 23.339], [4.354, 7.417, 20.067], [8.497, 2.281, 19.448], [4.567, 7.399, 22.235], [4.52, 5.878, 17.905], [2.836, 9.146, 19.654], [2.408, 4.659, 14.76], [6.611, 9.491, 18.614], [5.68, 5.648, 21.95], [3.151, 2.15, 21.753], [0.759, 0.396, 23.765], [3.151, 5.652, 21.753], [3.813, 2.096, 18.293], [8.449, 3.9, 23.714], [8.386, 5.459, 19.626], [1.905, 5.646, 23.34], [6.008, 3.9, 23.764], [0.43, 9.147, 21.952], [1.377, 0.759, 16.553], [7.154, 5.648, 23.34], [1.904, 2.146, 23.34], [6.199, 5.836, 14.158], [7.154, 2.148, 23.34], [0.759, 3.897, 23.768], [3.2, 3.899, 23.708], [7.161, 7.104, 19.38], [4.244, 0.266, 20.11], [8.401, 2.15, 21.756], [5.519, 7.677, 18.393], [9.594, 7.386, 20.151], [3.201, 7.399, 23.711], [9.817, 7.396, 22.24], [4.568, 3.9, 22.236], [1.475, 9.014, 18.062], [9.724, 3.981, 20.19], [7.092, 4.02, 20.055], [3.01, 5.685, 19.516], [0.429, 5.647, 21.953], [8.621, 3.679, 18.019], [1.77, 4.025, 19.552], [1.825, 7.347, 20.013], [0.428, 2.147, 21.955], [5.107, 0.455, 18.255], [4.244, 4.01, 20.108], [0.312, 2.152, 18.701], [0.761, 7.396, 23.765], [1.906, 9.145, 23.339], [9.817, 3.896, 22.241], [6.207, 7.326, 16.432], [8.45, 7.399, 23.715], [8.45, 0.397, 23.713], [6.546, 1.654, 19.155], [8.283, 8.995, 19.617], [4.568, 0.4, 22.237], [0.208, 0.19, 18.097], [5.679, 9.15, 21.949], [9.304, 0.297, 19.974], [8.401, 5.651, 21.755], [5.105, 3.766, 15.842], [9.59, 5.918, 18.005], [3.362, 6.723, 15.207], [8.035, 7.98, 15.369], [8.689, 0.924, 17.454], [5.077, 1.866, 14.997], [1.156, 6.687, 14.314], [0.822, 3.664, 16.234], [7.874, 10.024, 15.65], [1.86, 3.579, 15.409], [7.724, 0.508, 16.594], [6.408, 1.111, 16.584], [2.222, 4.579, 11.637], [5.654, 3.606, 18.537], [6.313, 4.457, 12.624], [2.821, 9.627, 12.577], [1.646, 5.85, 17.93], [2.496, 1.224, 16.027], [4.138, 9.142, 18.061], [3.781, 0.674, 16.168], [2.273, 6.039, 14.807]]}, "structure_after_r2SCAN": {"cell_angstrom": [10.5, 10.5, 29.0], "elements": "Si Si O O Si O Si O O O O O Si O O O Si O O O O Si O O Si O O O O O Si O O O O O O Si O O Si O O O Si O O O O O O Si O Si O O O Si O Si Si O Si Si Si Si Si O Si O Si O O O O Hf O Hf O O Hf O O Hf Hf Hf O Hf Hf O Hf O O O O O O O O Hf Hf O O O Hf Hf O Hf O O O O O Hf O O Hf Hf O O O Hf O O O O O Hf O O O Hf Hf O O O O Hf Hf Hf O O O O O O Bi O Bi O O O B B O O Bi Bi O O B O O B", "tags": "11101100101010010100111100111001100011101110011100100000011110100000011022212222111112112111122221212221221222112112221111211121112221221121212111111111111111111111", "positions_angstrom": [[1.12, 6.988, 12.681], [0.614, 4.427, 11.424], [9.217, 7.259, 10.127], [8.092, 8.083, 7.699], [0.194, 2.821, 9.005], [0.466, 8.45, 12.407], [3.524, 4.917, 7.725], [3.116, 3.634, 6.78], [3.879, 8.482, 10.306], [4.098, 6.416, 5.233], [4.113, 2.978, 11.402], [0.769, 2.7, 5.804], [1.342, 9.715, 11.872], [2.774, 8.664, 6.203], [2.64, 6.227, 7.366], [7.64, 1.365, 9.638], [5.498, 5.743, 5.865], [0.303, 4.213, 9.842], [1.29, 6.825, 5.277], [4.812, 10.078, 5.797], [3.672, 0.568, 10.603], [3.631, 4.459, 10.904], [2.652, 2.254, 15.047], [1.581, 9.684, 10.231], [6.309, 0.128, 5.991], [5.06, 5.32, 7.372], [5.188, 8.328, 12.539], [4.795, 5.384, 11.514], [3.422, 4.593, 9.304], [6.863, 2.955, 7.434], [2.055, 2.389, 6.76], [5.208, 2.108, 9.199], [2.667, 7.02, 12.124], [10.346, 6.828, 7.618], [1.585, 2.335, 8.318], [8.13, 5.674, 8.712], [0.658, 0.597, 12.319], [7.411, 0.703, 11.106], [6.012, 1.353, 11.652], [6.619, 6.899, 5.809], [10.139, 1.68, 11.69], [10.304, 1.683, 10.078], [7.72, 8.218, 13.224], [3.594, 10.123, 8.232], [2.75, 7.057, 5.972], [8.028, 4.839, 11.316], [6.8, 7.06, 10.921], [7.153, 9.626, 11.114], [6.418, 1.572, 5.232], [9.166, 7.465, 5.377], [8.621, 1.219, 12.047], [3.431, 10.082, 6.626], [10.021, 4.987, 5.867], [7.791, 7.989, 6.092], [2.642, 0.963, 6.262], [6.151, 4.342, 5.258], [6.517, 0.387, 7.576], [3.707, 8.261, 11.926], [0.168, 5.873, 11.981], [3.146, 9.812, 9.743], [4.744, 1.716, 10.691], [9.66, 3.036, 7.787], [7.992, 6.113, 10.351], [9.029, 7.041, 8.539], [10.364, 6.546, 6.007], [6.956, 3.012, 5.801], [6.589, 1.735, 8.462], [8.534, 3.008, 5.405], [9.867, 3.431, 6.212], [10.468, 3.17, 12.244], [6.732, 8.294, 11.977], [7.341, 9.453, 5.539], [6.054, 7.291, 23.569], [8.446, 9.04, 21.562], [3.246, 0.29, 23.516], [5.11, 5.693, 15.592], [5.725, 2.041, 21.758], [9.863, 0.287, 22.047], [6.054, 0.291, 23.569], [3.197, 9.042, 21.56], [0.478, 7.251, 18.343], [9.506, 8.766, 17.811], [1.671, 0.211, 19.544], [2.532, 2.052, 19.572], [0.266, 4.015, 17.88], [7.198, 9.04, 23.146], [4.396, 7.309, 19.875], [8.544, 2.161, 19.261], [4.612, 7.291, 22.042], [4.581, 5.792, 17.695], [2.874, 9.034, 19.47], [2.464, 4.535, 14.634], [6.648, 9.401, 18.458], [5.725, 5.54, 21.757], [3.196, 2.042, 21.56], [0.804, 0.287, 23.572], [3.196, 5.544, 21.56], [3.841, 1.995, 18.088], [8.494, 3.791, 23.521], [8.418, 5.349, 19.442], [1.95, 5.538, 23.147], [6.054, 3.792, 23.571], [0.475, 9.039, 21.759], [1.451, 0.627, 16.376], [7.199, 5.54, 23.148], [1.949, 2.038, 23.147], [6.382, 5.844, 14.042], [7.199, 2.039, 23.148], [0.804, 3.788, 23.575], [3.245, 3.79, 23.515], [7.21, 7.009, 19.21], [4.275, 0.181, 19.914], [8.446, 2.042, 21.563], [5.574, 7.594, 18.224], [9.649, 7.281, 19.956], [3.246, 7.291, 23.518], [9.862, 7.288, 22.048], [4.613, 3.791, 22.043], [1.514, 8.9, 17.89], [9.769, 3.881, 19.993], [7.122, 3.91, 19.883], [3.064, 5.568, 19.316], [0.474, 5.538, 21.76], [8.647, 3.568, 17.836], [1.822, 3.911, 19.363], [1.874, 7.221, 19.816], [0.474, 2.039, 21.762], [5.145, 0.353, 18.071], [4.306, 3.899, 19.899], [0.346, 2.04, 18.518], [0.806, 7.288, 23.572], [1.951, 9.037, 23.146], [9.862, 3.788, 22.048], [6.298, 7.258, 16.285], [8.495, 7.291, 23.522], [8.495, 0.289, 23.52], [6.583, 1.557, 18.978], [8.333, 8.878, 19.429], [4.614, 0.292, 22.044], [0.258, 0.082, 17.912], [5.724, 9.041, 21.756], [9.354, 0.179, 19.784], [8.446, 5.542, 21.562], [5.225, 3.689, 15.484], [9.632, 5.803, 17.819], [3.489, 6.597, 14.97], [8.119, 7.903, 15.236], [8.738, 0.827, 17.288], [5.153, 1.718, 14.791], [1.224, 6.579, 14.251], [0.862, 3.506, 16.057], [7.9, 9.95, 15.473], [1.922, 3.44, 15.255], [7.772, 0.43, 16.421], [6.468, 1.057, 16.414], [2.2, 4.462, 11.619], [5.732, 3.491, 18.351], [6.361, 4.413, 12.577], [2.824, 9.513, 12.543], [1.702, 5.728, 17.73], [2.578, 1.091, 15.862], [4.176, 9.042, 17.879], [3.859, 0.529, 15.99], [2.364, 5.911, 14.671]]}, "run_times": ["melt and quench of 2 cells with the learned potential PET-MAD, 64 runs (164 atoms): 2,165 to 8,249 s each on 4 vCPUs (AMD EPYC, Intel Xeon).", "r²SCAN relaxation, 128 runs (164 atoms): 113 to 926 s each on 16 vCPUs (AMD EPYC, Intel Xeon).", "HSE06 single point, 4 runs (164 atoms): 850 to 1,168 s each on 16 vCPUs (Intel Xeon)."]}